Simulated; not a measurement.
{"material": "NbTe₂ on Si(110)", "family": "metallic compounds on silicon and germanium", "design": {"semiconductor": "Si", "face": "(110)", "contact": "NbTe2"}, "name": "NbTe₂ on Si(110)", "semiconductor": "Si", "semiconductor_face": "(110)", "contact": "NbTe2", "contact_structure": "relaxed from COD 2310357", "contact_space_group": "C2/m", "spin": "none, so any magnetic order is left out", "terminating_element": null, "segregated_element": null, "method": "Periodic cells of alternating semiconductor and contact, each with two interfaces and its own orientation of the contact, which takes the strain. The learned potential PET-MAD chose each cell's endings and arrangement. Our DFT code then relaxed all but the semiconductor's middle in r²SCAN (PAW, 480 eV). A barrier joins r²SCAN's Fermi level to the bulk's HSE06 band edges through the electrostatic potential in that middle, with spin–orbit coupling in the valence edge. It and the interface energy are means of the cell's two interfaces. The interface energy is against the bulk semiconductor and the strained contact, whose strain energy is the learned potential's, at the chemical potentials given, and against the pure element for any added atoms. A relaxation has settled once its forces are under 0.12 eV/Å and the next step promises under 0.03 eV, or once they are under 0.35 eV/Å and two steps have gained under 0.03 eV.", "check_against_measurements": {"summary": "This method failed its comparison with measurements on such contacts. Against published barriers of 12 compound contacts on Si and Ge, half of them sputtered nitrides and most with one reading, it was 0.30 eV off (root mean square). The difference between two contacts was 0.36 eV off, which is worse than the 0.26 eV of predicting none, and had the right sign in only 7 of 18 pairs that differ by 0.2 eV or more. Three of the nitrides, including the worst miss, had an amorphous layer at the interface, which the calculation lacks, but it fails without them too. SiGe and interface energies are unchecked. So these values are this method's, and aren't known to be a real contact's.", "properties": {}}, "notes": ["every interface is clean and at 0 K; the search lets the outer 3 to 4 Å of each crystal mix, which for a reactive metal can take up most or all of the contact, as that may be only 11 Å thick", "the search is short and can miss the lowest arrangement, and the barriers have no image lowering or band bending", "the k-mesh is shifted to leave out the zone's centre, so states at a band's very edge aren't sampled; a negative barrier means that the Fermi level lies in the band, and its size is rough", "VASP supplied the band edges' small steps from the k-mesh to the true extrema, and the spin–orbit shift"], "electron_barrier_eV": 0.59, "hole_barrier_eV": 0.53, "hse06_band_gap_eV": 1.12, "interface_energy_J_per_m2": 1.01, "values_are": "means over the cells", "cells_without_a_result": 0, "barrier_standard_error_eV": 0.1, "barrier_standard_error_is": "from the 0.14 eV by which such a contact's cells usually scatter", "chemical_potentials_against_the_elements_eV": {"Si": 0.0, "Nb": -0.81, "Te": -0.4}, "cells": [{"contact_face": "(001)", "contact_strains_percent": [6.1, -5.6], "area_angstrom2": 83.7, "formula": "Nb21Si106Te42", "electron_barrier_eV": 0.68, "hole_barrier_eV": 0.44, "interface_energy_J_per_m2": 0.98, "k_mesh": [4, 4, 1], "largest_force_eV_per_angstrom": 0.106, "relaxation_settled": true, "thickest_mixed_layer_angstrom": 0.0, "contact_atoms": 63, "contact_atoms_over_3.6_angstrom_from_the_semiconductors": 45, "structure_from_the_learned_potential": {"lattice_angstrom": [[-7.693, 0.0, 0.0], [-3.846, -10.879, 0.0], [1.444, -2.752, 46.89]], "species": ["Nb", "Nb", "Nb", "Te", "Te", "Te", "Te", "Te", "Te", "Nb", "Nb", "Nb", "Te", "Te", "Te", "Si", "Si", "Si", "Si", "Si", "Si", "Si", "Si", "Si", "Si", "Si", "Si", "Si", "Si", "Si", "Si", "Si", "Si", "Si", "Si", "Si", "Si", "Si", "Si", "Si", "Si", "Si", "Si", "Si", "Si", "Si", "Si", "Si", "Si", "Si", "Si", "Si", "Si", "Si", "Si", "Si", "Si", "Si", "Si", "Si", "Si", "Si", "Si", "Si", "Si", "Si", "Si", "Si", "Si", "Si", "Si", "Si", "Si", "Si", "Si", "Si", "Si", "Si", "Si", "Si", "Si", "Si", "Si", "Si", "Si", "Si", "Si", "Si", "Si", "Si", "Si", "Si", "Si", "Si", "Si", "Si", "Si", "Si", "Si", "Si", "Si", "Si", "Si", "Si", "Si", "Si", "Si", "Si", "Si", "Si", "Si", "Si", "Si", "Si", "Si", "Si", "Si", "Si", "Si", "Si", "Si", "Te", "Te", "Te", "Nb", "Nb", "Nb", "Te", "Te", "Te", "Te", "Te", "Te", "Nb", "Nb", "Nb", "Te", "Te", "Te", "Te", "Te", "Te", "Te", "Te", "Te", "Nb", "Nb", "Nb", "Te", "Te", "Te", "Nb", "Nb", "Nb", "Te", "Te", "Te", "Nb", "Nb", "Nb", "Te", "Te", "Te", "Te", "Te", "Te", "Te", "Te", "Te"], "cartesian_positions_angstrom": [[-8.094, -2.505, -17.019], [-10.692, -9.85, -16.952], [-9.276, -6.013, -17.013], [-1.687, -0.024, -16.98], [-4.087, -7.272, -16.948], [-2.934, -3.643, -16.9], [-6.69, -2.873, -14.755], [-7.974, -6.506, -14.72], [-9.601, -10.163, -14.492], [-2.826, -7.533, -14.505], [-0.557, -0.672, -14.45], [-1.642, -3.893, -14.325], [-3.214, -1.497, -14.055], [-5.33, -8.89, -13.762], [-4.064, -5.248, -13.45], [-7.571, -4.54, -12.565], [-9.581, -7.936, -11.799], [-7.787, -1.273, -11.745], [-3.867, -1.825, -11.592], [-1.763, -2.964, -11.626], [-5.709, -7.985, -11.433], [-6.06, -2.889, -11.469], [-3.779, -6.649, -11.344], [-7.635, -6.617, -11.377], [-9.617, -9.467, -9.885], [-3.895, -0.077, -9.851], [-3.848, -10.853, -9.768], [-5.809, -9.558, -9.69], [-1.836, -4.095, -9.548], [-3.824, -5.317, -9.457], [-5.793, -4.043, -9.453], [-7.647, -5.461, -9.37], [-9.611, -8.229, -7.791], [-3.841, -1.295, -7.774], [-7.673, -1.27, -7.752], [-5.774, -8.225, -7.705], [-1.898, -2.641, -7.714], [-3.84, -6.85, -7.684], [-5.764, -2.637, -7.62], [-7.694, -6.887, -7.571], [-9.614, -9.52, -5.8], [-5.758, -9.534, -5.757], [-5.762, -4.076, -5.758], [-1.923, -4.05, -5.796], [-7.699, -5.43, -5.74], [-3.837, -5.45, -5.776], [-3.841, 0.005, -5.792], [0.008, 0.005, -5.773], [-7.693, -6.8, -3.846], [-3.846, -6.8, -3.846], [-3.846, -1.36, -3.846], [-7.693, -1.36, -3.846], [-5.77, -2.72, -3.846], [-1.923, -2.72, -3.846], [-5.77, -8.159, -3.846], [-9.616, -8.159, -3.846], [-5.77, -4.08, -1.923], [-1.923, -4.08, -1.923], [-5.77, -9.519, -1.923], [-9.616, -9.519, -1.923], [-3.846, 0.0, -1.923], [0.0, 0.0, -1.923], [-3.846, -5.44, -1.923], [-7.693, -5.44, -1.923], [-3.846, -1.36, 0.0], [-7.693, -1.36, 0.0], [-3.846, -6.8, 0.0], [-7.693, -6.8, 0.0], [-5.77, -8.159, 0.0], [-9.616, -8.159, 0.0], [-1.923, -2.72, 0.0], [-5.77, -2.72, 0.0], [-5.77, -9.519, 1.923], [-9.616, -9.519, 1.923], [-1.923, -4.08, 1.923], [-5.77, -4.08, 1.923], [-3.846, -5.44, 1.923], [-7.693, -5.44, 1.923], [0.0, 0.0, 1.923], [-3.846, 0.0, 1.923], [-3.846, -6.8, 3.846], [-7.693, -6.8, 3.846], [-7.693, -1.36, 3.846], [-3.846, -1.36, 3.846], [-1.923, -2.72, 3.846], [-5.77, -2.72, 3.846], [-9.616, -8.159, 3.846], [-5.77, -8.159, 3.846], [-1.916, -4.089, 5.74], [-5.78, -4.069, 5.776], [-9.626, -9.524, 5.772], [-5.776, -9.524, 5.792], [-0.004, 0.001, 5.799], [-3.859, 0.016, 5.756], [-7.692, -5.469, 5.795], [-3.854, -5.442, 5.757], [-1.924, -2.63, 7.57], [-3.854, -6.882, 7.616], [-5.776, -2.666, 7.683], [-7.72, -6.878, 7.713], [-3.842, -1.292, 7.704], [-9.638, -8.248, 7.75], [-5.776, -8.224, 7.775], [-7.699, -1.289, 7.791], [-1.971, -4.056, 9.368], [-3.825, -5.474, 9.447], [-5.794, -4.198, 9.455], [-7.78, -5.419, 9.541], [-7.655, -10.84, 9.688], [-9.617, -9.549, 9.764], [-5.724, -9.441, 9.853], [-7.696, -0.052, 9.886], [-1.991, -2.906, 11.379], [-5.838, -2.876, 11.351], [-3.562, -6.632, 11.459], [-3.915, -1.53, 11.433], [-7.85, -6.544, 11.619], [-5.753, -7.697, 11.602], [-9.516, -8.237, 11.728], [-7.736, -1.588, 11.798], [-2.07, -4.987, 12.559], [-5.544, -4.281, 13.454], [-4.292, -0.604, 13.755], [-6.411, -8.024, 14.068], [-7.983, -5.628, 14.311], [-9.067, -8.815, 14.428], [-6.79, -1.981, 14.474], [-3.865, -10.232, 14.452], [-1.648, -3.012, 14.704], [-2.949, -6.638, 14.76], [-6.681, -5.825, 16.89], [-5.441, -2.306, 16.91], [-8.133, -9.501, 16.972], [-7.991, -3.381, 16.996], [-10.641, -10.806, 16.935], [-9.209, -6.911, 17.019], [-3.951, -8.265, 17.875], [-1.511, -0.964, 17.899], [-2.741, -4.571, 17.934], [-9.034, -7.066, 19.924], [-10.362, -10.731, 19.863], [-7.775, -3.433, 19.917], [-5.026, -5.823, 20.711], [-6.325, -9.423, 20.718], [-3.768, -2.178, 20.741], [-3.806, -8.29, 20.795], [-1.269, -1.005, 20.825], [-2.535, -4.638, 20.833], [-10.472, -8.608, 23.234], [-7.912, -1.35, 23.25], [-9.169, -4.973, 23.254], [-5.389, -9.763, 23.425], [-2.832, -2.521, 23.442], [-4.089, -6.117, 23.424], [-6.699, -7.286, 23.621], [-4.157, -0.042, 23.639], [-5.44, -3.666, 23.632], [-5.646, -7.603, 26.047], [-3.138, -0.413, 26.072], [-4.387, -3.995, 26.059], [-4.485, -10.094, 26.142], [-1.88, -2.844, 26.148], [-3.144, -6.452, 26.125], [-8.093, -8.814, 26.974], [-5.58, -1.585, 27.002], [-6.847, -5.19, 26.957], [-5.4, -7.656, 28.954], [-2.978, -0.431, 28.987], [-4.187, -4.059, 28.972]]}, "structure_relaxed_in_r2scan": {"lattice_angstrom": [[-7.693, 0.0, 0.0], [-3.846, -10.879, 0.0], [1.709, -2.683, 46.678]], "species": ["Nb", "Nb", "Nb", "Te", "Te", "Te", "Te", "Te", "Te", "Nb", "Nb", "Nb", "Te", "Te", "Te", "Si", "Si", "Si", "Si", "Si", "Si", "Si", "Si", "Si", "Si", "Si", "Si", "Si", "Si", "Si", "Si", "Si", "Si", "Si", "Si", "Si", "Si", "Si", "Si", "Si", "Si", "Si", "Si", "Si", "Si", "Si", "Si", "Si", "Si", "Si", "Si", "Si", "Si", "Si", "Si", "Si", "Si", "Si", "Si", "Si", "Si", "Si", "Si", "Si", "Si", "Si", "Si", "Si", "Si", "Si", "Si", "Si", "Si", "Si", "Si", "Si", "Si", "Si", "Si", "Si", "Si", "Si", "Si", "Si", "Si", "Si", "Si", "Si", "Si", "Si", "Si", "Si", "Si", "Si", "Si", "Si", "Si", "Si", "Si", "Si", "Si", "Si", "Si", "Si", "Si", "Si", "Si", "Si", "Si", "Si", "Si", "Si", "Si", "Si", "Si", "Si", "Si", "Si", "Si", "Si", "Si", "Te", "Te", "Te", "Nb", "Nb", "Nb", "Te", "Te", "Te", "Te", "Te", "Te", "Nb", "Nb", "Nb", "Te", "Te", "Te", "Te", "Te", "Te", "Te", "Te", "Te", "Nb", "Nb", "Nb", "Te", "Te", "Te", "Nb", "Nb", "Nb", "Te", "Te", "Te", "Nb", "Nb", "Nb", "Te", "Te", "Te", "Te", "Te", "Te", "Te", "Te", "Te"], "cartesian_positions_angstrom": [[-8.183, -2.59, -16.938], [-10.679, -9.733, -16.868], [-9.412, -6.057, -16.905], [-1.686, -0.021, -16.92], [-4.215, -7.248, -16.8], [-3.053, -3.651, -16.904], [-6.693, -2.823, -14.709], [-8.044, -6.438, -14.653], [-9.76, -10.124, -14.363], [-2.94, -7.34, -14.304], [-0.654, -0.739, -14.359], [-1.724, -3.817, -14.381], [-3.321, -1.418, -14.056], [-5.461, -8.89, -13.782], [-4.214, -5.093, -13.437], [-7.668, -4.461, -12.55], [-9.541, -7.936, -11.788], [-7.841, -1.228, -11.725], [-3.899, -1.83, -11.579], [-1.776, -2.923, -11.545], [-5.752, -7.982, -11.446], [-6.116, -2.845, -11.443], [-3.806, -6.695, -11.428], [-7.648, -6.567, -11.379], [-9.63, -9.456, -9.874], [-3.911, -0.075, -9.84], [-3.869, -10.824, -9.757], [-5.838, -9.539, -9.684], [-1.833, -4.104, -9.52], [-3.802, -5.352, -9.51], [-5.788, -4.072, -9.485], [-7.654, -5.478, -9.34], [-9.616, -8.227, -7.783], [-3.854, -1.312, -7.775], [-7.672, -1.283, -7.765], [-5.781, -8.233, -7.697], [-1.904, -2.646, -7.701], [-3.85, -6.857, -7.709], [-5.766, -2.666, -7.641], [-7.696, -6.9, -7.552], [-9.617, -9.528, -5.797], [-5.755, -9.542, -5.754], [-5.763, -4.08, -5.76], [-1.932, -4.052, -5.789], [-7.704, -5.426, -5.737], [-3.839, -5.456, -5.79], [-3.841, -0.002, -5.798], [0.01, -0.01, -5.781], [-7.693, -6.8, -3.846], [-3.846, -6.8, -3.846], [-3.846, -1.36, -3.846], [-7.693, -1.36, -3.846], [-5.77, -2.72, -3.846], [-1.923, -2.72, -3.846], [-5.77, -8.159, -3.846], [-9.616, -8.159, -3.846], [-5.77, -4.08, -1.923], [-1.923, -4.08, -1.923], [-5.77, -9.519, -1.923], [-9.616, -9.519, -1.923], [-3.846, 0.0, -1.923], [0.0, 0.0, -1.923], [-3.846, -5.44, -1.923], [-7.693, -5.44, -1.923], [-3.846, -1.36, 0.0], [-7.693, -1.36, 0.0], [-3.846, -6.8, 0.0], [-7.693, -6.8, 0.0], [-5.77, -8.159, 0.0], [-9.616, -8.159, 0.0], [-1.923, -2.72, 0.0], [-5.77, -2.72, 0.0], [-5.77, -9.519, 1.923], [-9.616, -9.519, 1.923], [-1.923, -4.08, 1.923], [-5.77, -4.08, 1.923], [-3.846, -5.44, 1.923], [-7.693, -5.44, 1.923], [0.0, 0.0, 1.923], [-3.846, 0.0, 1.923], [-3.846, -6.8, 3.846], [-7.693, -6.8, 3.846], [-7.693, -1.36, 3.846], [-3.846, -1.36, 3.846], [-1.923, -2.72, 3.846], [-5.77, -2.72, 3.846], [-9.616, -8.159, 3.846], [-5.77, -8.159, 3.846], [-1.916, -4.092, 5.738], [-5.783, -4.07, 5.789], [-9.63, -9.512, 5.78], [-5.779, -9.523, 5.795], [-0.002, 0.004, 5.801], [-3.866, 0.019, 5.755], [-7.693, -5.473, 5.793], [-3.855, -5.443, 5.762], [-1.928, -2.62, 7.555], [-3.862, -6.861, 7.641], [-5.773, -2.666, 7.705], [-7.716, -6.882, 7.707], [-3.844, -1.288, 7.699], [-9.645, -8.239, 7.763], [-5.769, -8.221, 7.776], [-7.699, -1.295, 7.789], [-1.977, -4.043, 9.343], [-3.84, -5.453, 9.482], [-5.825, -4.172, 9.506], [-7.796, -5.418, 9.522], [-7.64, -10.859, 9.685], [-9.605, -9.572, 9.759], [-5.724, -9.445, 9.849], [-7.693, -0.054, 9.875], [-1.985, -2.95, 11.378], [-5.829, -2.826, 11.42], [-3.52, -6.678, 11.446], [-3.881, -1.535, 11.449], [-7.863, -6.603, 11.545], [-5.738, -7.692, 11.589], [-9.492, -8.297, 11.734], [-7.785, -1.583, 11.781], [-1.971, -5.057, 12.544], [-5.434, -4.423, 13.437], [-4.188, -0.632, 13.786], [-6.328, -8.102, 14.065], [-7.924, -5.708, 14.382], [-8.996, -8.781, 14.376], [-6.712, -2.177, 14.306], [-3.738, -10.271, 14.363], [-1.609, -3.082, 14.648], [-2.957, -6.69, 14.707], [-6.611, -5.866, 16.912], [-5.452, -2.272, 16.805], [-7.968, -9.497, 16.936], [-7.949, -3.459, 16.907], [-10.507, -10.652, 16.867], [-9.174, -6.932, 16.944], [-3.93, -8.217, 17.829], [-1.374, -0.94, 17.789], [-2.72, -4.562, 17.844], [-8.966, -7.05, 19.873], [-10.255, -10.664, 19.821], [-7.689, -3.421, 19.83], [-4.957, -5.77, 20.637], [-6.252, -9.4, 20.631], [-3.667, -2.131, 20.629], [-3.753, -8.248, 20.748], [-1.163, -0.974, 20.725], [-2.465, -4.605, 20.748], [-10.371, -8.581, 23.175], [-7.801, -1.326, 23.152], [-9.084, -4.95, 23.172], [-5.267, -9.719, 23.332], [-2.716, -2.476, 23.343], [-3.995, -6.091, 23.345], [-6.587, -7.245, 23.498], [-4.028, 0.014, 23.519], [-5.31, -3.61, 23.508], [-5.502, -7.572, 25.921], [-2.975, -0.35, 25.949], [-4.23, -3.957, 25.93], [-4.315, -10.062, 26.042], [-1.734, -2.798, 26.048], [-3.007, -6.423, 26.038], [-7.973, -8.77, 26.852], [-5.413, -1.532, 26.861], [-6.7, -5.144, 26.81], [-5.244, -7.64, 28.825], [-2.728, -0.377, 28.891], [-4.023, -3.986, 28.842]]}}, {"contact_face": "(001)", "contact_strains_percent": [1.9, -1.8], "area_angstrom2": 83.7, "formula": "Nb21Si104Te42", "electron_barrier_eV": 0.5, "hole_barrier_eV": 0.62, "interface_energy_J_per_m2": 1.05, "k_mesh": [4, 4, 1], "largest_force_eV_per_angstrom": 0.091, "relaxation_settled": true, "thickest_mixed_layer_angstrom": 0.0, "contact_atoms": 63, "contact_atoms_over_3.6_angstrom_from_the_semiconductors": 45, "structure_from_the_learned_potential": {"lattice_angstrom": [[7.693, 5.44, 0.0], [-7.693, 5.44, 0.0], [-3.202, -1.798, 45.732]], "species": ["Te", "Te", "Te", "Nb", "Nb", "Nb", "Nb", "Nb", "Nb", "Te", "Te", "Te", "Te", "Te", "Te", "Si", "Si", "Si", "Si", "Si", "Si", "Si", "Si", "Si", "Si", "Si", "Si", "Si", "Si", "Si", "Si", "Si", "Si", "Si", "Si", "Si", "Si", "Si", "Si", "Si", "Si", "Si", "Si", "Si", "Si", "Si", "Si", "Si", "Si", "Si", "Si", "Si", "Si", "Si", "Si", "Si", "Si", "Si", "Si", "Si", "Si", "Si", "Si", "Si", "Si", "Si", "Si", "Si", "Si", "Si", "Si", "Si", "Si", "Si", "Si", "Si", "Si", "Si", "Si", "Si", "Si", "Si", "Si", "Si", "Si", "Si", "Si", "Si", "Si", "Si", "Si", "Si", "Si", "Si", "Si", "Si", "Si", "Si", "Si", "Si", "Si", "Si", "Si", "Si", "Si", "Si", "Si", "Si", "Si", "Si", "Si", "Si", "Si", "Si", "Si", "Si", "Si", "Si", "Si", "Te", "Te", "Te", "Te", "Te", "Te", "Nb", "Nb", "Nb", "Nb", "Nb", "Nb", "Te", "Te", "Te", "Te", "Te", "Te", "Te", "Te", "Te", "Te", "Te", "Te", "Nb", "Nb", "Nb", "Te", "Te", "Te", "Nb", "Nb", "Nb", "Te", "Te", "Te", "Nb", "Nb", "Nb", "Te", "Te", "Te", "Te", "Te", "Te", "Te", "Te", "Te"], "cartesian_positions_angstrom": [[0.039, 10.659, -16.801], [-0.146, 6.964, -16.794], [-0.01, 3.432, -16.742], [-2.115, 8.896, -16.597], [5.659, 7.035, -16.439], [-2.184, 5.127, -16.45], [6.937, 4.995, -14.181], [-0.93, 3.504, -14.154], [-1.133, 7.118, -14.167], [1.351, 8.556, -14.105], [4.532, 3.523, -14.046], [1.255, 1.62, -13.712], [4.856, 6.859, -13.778], [-3.128, 5.234, -13.747], [0.962, 5.359, -13.345], [-0.181, 9.757, -11.58], [-1.93, 2.812, -11.613], [1.803, 8.514, -11.548], [-1.687, 7.94, -11.567], [0.092, 4.043, -11.378], [1.883, 2.552, -11.404], [3.956, 3.688, -11.453], [-3.822, 4.167, -11.426], [1.944, 6.851, -9.789], [3.846, 5.432, -9.798], [5.765, 6.827, -9.694], [7.636, 5.453, -9.562], [0.038, 5.477, -9.538], [-1.864, 6.803, -9.543], [-5.791, 6.718, -9.487], [-3.801, 5.497, -9.526], [1.932, 8.143, -7.762], [3.853, 4.134, -7.758], [-1.927, 2.725, -7.725], [0.001, 9.511, -7.679], [0.02, 4.071, -7.664], [-1.927, 8.189, -7.668], [1.948, 2.741, -7.66], [-3.842, 4.068, -7.67], [1.925, 6.808, -5.8], [-1.931, 6.806, -5.764], [-1.914, 1.362, -5.79], [1.937, 1.362, -5.756], [-3.844, 5.438, -5.758], [0.013, 0.002, -5.766], [-0.002, 5.449, -5.761], [3.849, 5.45, -5.79], [-3.846, 4.08, -3.846], [0.0, 9.519, -3.846], [0.0, 4.08, -3.846], [3.846, 4.08, -3.846], [-1.923, 8.159, -3.846], [1.923, 2.72, -3.846], [1.923, 8.159, -3.846], [-1.923, 2.72, -3.846], [-1.923, 6.8, -1.923], [1.923, 1.36, -1.923], [1.923, 6.8, -1.923], [-1.923, 1.36, -1.923], [-7.693, 5.44, -1.923], [3.846, 5.44, -1.923], [-3.846, 5.44, -1.923], [0.0, 5.44, -1.923], [0.0, 9.519, 0.0], [3.846, 4.08, 0.0], [-3.846, 4.08, 0.0], [0.0, 4.08, 0.0], [1.923, 2.72, 0.0], [-1.923, 2.72, 0.0], [-1.923, 8.159, 0.0], [1.923, 8.159, 0.0], [1.923, 1.36, 1.923], [-1.923, 1.36, 1.923], [-1.923, 6.8, 1.923], [1.923, 6.8, 1.923], [3.846, 5.44, 1.923], [0.0, 5.44, 1.923], [-7.693, 5.44, 1.923], [-3.846, 5.44, 1.923], [3.846, 4.08, 3.846], [0.0, 4.08, 3.846], [0.0, 9.519, 3.846], [-3.846, 4.08, 3.846], [-1.923, 2.72, 3.846], [1.923, 8.159, 3.846], [1.923, 2.72, 3.846], [-1.923, 8.159, 3.846], [-1.925, 1.362, 5.758], [1.926, 6.791, 5.76], [1.91, 1.358, 5.766], [-1.925, 6.792, 5.792], [-0.002, 5.433, 5.797], [-3.855, 5.44, 5.786], [3.854, 5.434, 5.762], [-0.014, -0.001, 5.755], [-1.927, 2.734, 7.669], [-0.022, 9.501, 7.66], [3.847, 4.049, 7.664], [1.905, 8.17, 7.662], [1.918, 2.73, 7.676], [-3.841, 4.078, 7.721], [-0.011, 4.101, 7.761], [-1.928, 8.11, 7.759], [5.724, 6.741, 9.524], [0.021, 0.083, 9.487], [3.784, 5.442, 9.531], [1.88, 6.761, 9.533], [-5.712, 6.786, 9.558], [-3.84, 5.413, 9.689], [-1.922, 6.806, 9.795], [-0.022, 5.384, 9.792], [-1.952, 2.636, 11.42], [-2.037, 8.553, 11.441], [0.037, 9.684, 11.401], [1.829, 8.195, 11.373], [3.609, 4.304, 11.551], [0.124, 3.718, 11.549], [-3.845, 3.989, 11.604], [2.113, 2.476, 11.582], [0.975, 6.88, 13.345], [-2.91, 5.378, 13.764], [5.05, 7.007, 13.741], [-7.037, 5.177, 13.709], [-2.62, 8.699, 14.034], [0.586, 3.674, 14.097], [3.065, 5.122, 14.161], [2.856, 8.768, 14.142], [-5.014, 7.213, 14.178], [4.116, 7.142, 16.439], [-3.719, 5.212, 16.438], [4.044, 3.313, 16.588], [1.942, 8.818, 16.733], [2.095, 5.279, 16.78], [1.884, 1.572, 16.8], [-1.609, 6.969, 17.275], [6.068, 5.215, 17.284], [-1.592, 3.475, 17.231], [3.924, 7.057, 19.379], [-3.832, 5.21, 19.4], [3.867, 3.388, 19.48], [0.268, 1.612, 20.132], [0.316, 5.224, 20.132], [0.26, 8.822, 20.125], [-1.776, 6.98, 20.244], [5.922, 5.219, 20.237], [-1.761, 3.458, 20.233], [-2.84, 7.003, 22.71], [4.956, 5.232, 22.726], [-2.843, 3.438, 22.69], [-0.64, 1.741, 22.856], [-0.641, 5.216, 22.859], [-0.641, 8.716, 22.858], [1.554, 7.006, 23.024], [-6.24, 5.218, 22.991], [1.563, 3.442, 23.007], [0.488, 6.964, 25.492], [-7.201, 5.232, 25.485], [0.501, 3.476, 25.481], [-1.534, 1.629, 25.592], [-1.598, 5.216, 25.588], [-1.534, 8.824, 25.586], [-5.15, 7.051, 26.243], [2.562, 5.229, 26.329], [2.482, 8.825, 26.343], [0.326, 6.968, 28.498], [-7.364, 5.222, 28.442], [0.344, 3.47, 28.452]]}, "structure_relaxed_in_r2scan": {"lattice_angstrom": [[7.693, 5.44, 0.0], [-7.693, 5.44, 0.0], [-3.426, -1.845, 45.63]], "species": ["Te", "Te", "Te", "Nb", "Nb", "Nb", "Nb", "Nb", "Nb", "Te", "Te", "Te", "Te", "Te", "Te", "Si", "Si", "Si", "Si", "Si", "Si", "Si", "Si", "Si", "Si", "Si", "Si", "Si", "Si", "Si", "Si", "Si", "Si", "Si", "Si", "Si", "Si", "Si", "Si", "Si", "Si", "Si", "Si", "Si", "Si", "Si", "Si", "Si", "Si", "Si", "Si", "Si", "Si", "Si", "Si", "Si", "Si", "Si", "Si", "Si", "Si", "Si", "Si", "Si", "Si", "Si", "Si", "Si", "Si", "Si", "Si", "Si", "Si", "Si", "Si", "Si", "Si", "Si", "Si", "Si", "Si", "Si", "Si", "Si", "Si", "Si", "Si", "Si", "Si", "Si", "Si", "Si", "Si", "Si", "Si", "Si", "Si", "Si", "Si", "Si", "Si", "Si", "Si", "Si", "Si", "Si", "Si", "Si", "Si", "Si", "Si", "Si", "Si", "Si", "Si", "Si", "Si", "Si", "Si", "Te", "Te", "Te", "Te", "Te", "Te", "Nb", "Nb", "Nb", "Nb", "Nb", "Nb", "Te", "Te", "Te", "Te", "Te", "Te", "Te", "Te", "Te", "Te", "Te", "Te", "Nb", "Nb", "Nb", "Te", "Te", "Te", "Nb", "Nb", "Nb", "Te", "Te", "Te", "Nb", "Nb", "Nb", "Te", "Te", "Te", "Te", "Te", "Te", "Te", "Te", "Te"], "cartesian_positions_angstrom": [[0.099, 10.676, -16.79], [0.0, 7.005, -16.787], [0.074, 3.466, -16.711], [-2.017, 8.855, -16.551], [5.74, 7.075, -16.352], [-2.059, 5.216, -16.406], [6.95, 5.072, -14.15], [-0.907, 3.524, -14.143], [-1.108, 7.106, -14.158], [1.346, 8.6, -14.079], [4.598, 3.57, -14.001], [1.308, 1.611, -13.703], [4.854, 6.892, -13.671], [-3.092, 5.243, -13.716], [1.007, 5.371, -13.352], [-0.229, 9.77, -11.577], [-1.98, 2.818, -11.595], [1.758, 8.53, -11.517], [-1.667, 7.906, -11.574], [0.108, 4.029, -11.416], [1.897, 2.55, -11.391], [3.981, 3.66, -11.402], [-3.864, 4.174, -11.399], [1.913, 6.836, -9.793], [3.845, 5.444, -9.79], [5.768, 6.839, -9.669], [7.628, 5.454, -9.558], [0.007, 5.444, -9.548], [-1.873, 6.796, -9.543], [-5.794, 6.711, -9.478], [-3.806, 5.493, -9.497], [1.917, 8.124, -7.763], [3.856, 4.118, -7.768], [-1.941, 2.729, -7.712], [-0.003, 9.506, -7.679], [0.016, 4.054, -7.665], [-1.924, 8.177, -7.665], [1.949, 2.735, -7.658], [-3.864, 4.054, -7.658], [1.924, 6.8, -5.794], [-1.936, 6.799, -5.76], [-1.916, 1.357, -5.786], [1.933, 1.361, -5.753], [-3.853, 5.435, -5.755], [0.012, -0.003, -5.767], [-0.005, 5.444, -5.767], [3.85, 5.439, -5.798], [-3.846, 4.08, -3.846], [0.0, 9.519, -3.846], [0.0, 4.08, -3.846], [3.846, 4.08, -3.846], [-1.923, 8.159, -3.846], [1.923, 2.72, -3.846], [1.923, 8.159, -3.846], [-1.923, 2.72, -3.846], [-1.923, 6.8, -1.923], [1.923, 1.36, -1.923], [1.923, 6.8, -1.923], [-1.923, 1.36, -1.923], [-7.693, 5.44, -1.923], [3.846, 5.44, -1.923], [-3.846, 5.44, -1.923], [0.0, 5.44, -1.923], [0.0, 9.519, 0.0], [3.846, 4.08, 0.0], [-3.846, 4.08, 0.0], [0.0, 4.08, 0.0], [1.923, 2.72, 0.0], [-1.923, 2.72, 0.0], [-1.923, 8.159, 0.0], [1.923, 8.159, 0.0], [1.923, 1.36, 1.923], [-1.923, 1.36, 1.923], [-1.923, 6.8, 1.923], [1.923, 6.8, 1.923], [3.846, 5.44, 1.923], [0.0, 5.44, 1.923], [-7.693, 5.44, 1.923], [-3.846, 5.44, 1.923], [3.846, 4.08, 3.846], [0.0, 4.08, 3.846], [0.0, 9.519, 3.846], [-3.846, 4.08, 3.846], [-1.923, 2.72, 3.846], [1.923, 8.159, 3.846], [1.923, 2.72, 3.846], [-1.923, 8.159, 3.846], [-1.91, 1.365, 5.754], [1.935, 6.796, 5.765], [1.916, 1.364, 5.766], [-1.923, 6.799, 5.795], [0.004, 5.441, 5.793], [-3.85, 5.443, 5.784], [3.866, 5.441, 5.758], [-0.004, -0.002, 5.752], [-1.896, 2.747, 7.654], [-0.021, 9.504, 7.656], [3.856, 4.063, 7.661], [1.913, 8.188, 7.661], [1.935, 2.735, 7.676], [-3.819, 4.07, 7.708], [0.016, 4.117, 7.761], [-1.926, 8.119, 7.764], [5.741, 6.747, 9.492], [0.036, 0.089, 9.474], [3.806, 5.448, 9.535], [1.927, 6.8, 9.543], [-5.694, 6.789, 9.553], [-3.834, 5.404, 9.661], [-1.909, 6.795, 9.785], [0.025, 5.406, 9.791], [-1.889, 2.63, 11.39], [-2.041, 8.581, 11.392], [0.042, 9.692, 11.388], [1.832, 8.216, 11.411], [3.607, 4.335, 11.565], [0.183, 3.711, 11.515], [-3.771, 3.986, 11.583], [2.171, 2.471, 11.572], [0.942, 6.875, 13.35], [-2.902, 5.354, 13.651], [5.035, 7.002, 13.704], [-7.059, 5.193, 13.7], [-2.655, 8.675, 13.989], [0.605, 3.641, 14.076], [3.056, 5.139, 14.149], [2.856, 8.731, 14.137], [-5.002, 7.16, 14.144], [4.02, 7.033, 16.396], [-3.779, 5.173, 16.341], [3.98, 3.388, 16.543], [1.889, 8.781, 16.71], [1.964, 5.241, 16.781], [1.863, 1.571, 16.788], [-1.677, 6.969, 17.24], [6.046, 5.2, 17.276], [-1.695, 3.431, 17.23], [3.884, 7.023, 19.337], [-3.819, 5.191, 19.31], [3.845, 3.387, 19.425], [0.272, 1.585, 20.112], [0.287, 5.203, 20.102], [0.263, 8.81, 20.097], [-1.799, 6.992, 20.18], [5.912, 5.201, 20.194], [-1.784, 3.406, 20.188], [-2.914, 6.995, 22.623], [4.849, 5.208, 22.638], [-2.919, 3.406, 22.622], [-0.719, 1.68, 22.812], [-0.721, 5.196, 22.805], [-0.719, 8.732, 22.803], [1.474, 6.998, 22.991], [-6.288, 5.2, 22.975], [1.479, 3.41, 22.99], [0.339, 7.0, 25.425], [-7.355, 5.206, 25.419], [0.356, 3.411, 25.431], [-1.708, 1.595, 25.515], [-1.73, 5.2, 25.509], [-1.714, 8.822, 25.502], [-5.29, 7.017, 26.195], [2.372, 5.214, 26.309], [2.362, 8.821, 26.281], [0.235, 6.971, 28.381], [-7.505, 5.201, 28.337], [0.22, 3.434, 28.37]]}}], "run_times": ["structure search with the learned potential PET-MAD, 2 runs (167 to 169 atoms): 620 to 860 s each on 16 vCPUs (AMD EPYC).", "r²SCAN relaxation in our DFT code, 2 runs (167 to 169 atoms): 285 to 368 s each on 16 vCPUs (AMD EPYC).", "r²SCAN single point in our DFT code (169 atoms): 2,322 s on 16 vCPUs (Intel Xeon).", "r²SCAN single point in our DFT code (167 atoms): 375 s on 16 vCPUs (AMD EPYC)."]}